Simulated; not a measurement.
{"title": "InCl₃(g) → InCl₂* + Cl*, at the two atoms of one dimer (bare Si and bare Si) on otherwise Cl-covered Si(001)-2×1", "sort": "dissociative adsorption", "process": "epitaxy on Si from the vapour, or its doping, pretreatment or contamination", "equation": "InCl₃(g) → InCl₂* + Cl*", "surface": "Cl-covered Si(001)-2×1: rows of dimers, eight to a cell. Each dangling bond bears Cl, except at the reacting site. The site is the two atoms of one dimer (Si and Si), which are bare. What it costs to uncover a site isn't counted. In the equation, * marks a group on the surface.", "molecules": ["indium trichloride"], "series": [{"series": "dissociative adsorption, as the reaction changes (crystal: Si; face: (001)-2×1; cover of the other sites: Cl; at the two atoms of one dimer (bare Si and bare Si))", "what_changes": "the reaction", "here": "InCl₃(g) → InCl₂* + Cl*"}, {"series": "dissociative adsorption, as the cover of the other sites changes (reaction: InCl₃(g) → InCl₂* + Cl*; crystal: Si; face: (001)-2×1; at the two atoms of one dimer (bare Si and bare Si))", "what_changes": "the cover of the other sites", "here": "Cl"}], "method": {"slab": "The slab has 7 atomic layers, and was built at the bulk's r²SCAN+rVV10 lattice constants. Its lowest two layers are held, as is the underside's ending of H. The top's reconstruction and cover were chosen, and weren't tested against others. For this record DFT relaxed all but the 64 held atoms of the slab's 158 (Si₁₁₂H₃₂Cl₁₄), in a periodic cell of 15.37 by 15.37 Å at 90° (2.36 nm²) that is 25 Å high.", "dft": "Plane-wave PAW DFT in our DFT code, with a cutoff of 510 eV (around which the plane waves fade out), the single k-point (0.25, 0.25), Gaussian smearing of 0.02 eV and a dipole correction. Each gas is one molecule in a box, at the same cutoff. Structures were converged on r²SCAN+rVV10's own forces, to 0.03 eV/Å unless a doubt says otherwise, by our optimiser, in which a learned potential only chooses the next point. Each energy is then a single point with a search for lower electronic states, magnetic ones included. The values in HSE06-D3(BJ), rev-vdW-DF2 and RPBE are such single points on r²SCAN+rVV10's structures, and not those methods' own minima or saddles. RPBE has no dispersion term, so can put a state that dispersion binds, as it does a large adsorbed molecule, far too high.", "search": "Paths were searched with the potential PET-MAD (PET-MAD-S 1.6, learned from r²SCAN without spin), with D3(BJ) added. From 2 choices of reacting atoms it relaxed 301 poses with the bonds half made, tried to climb from 20 of them to saddles, and drove the bonds from 30 other starts, and found 5 paths, repeats included. One of the lowest paths was then tried in DFT. A lower path, or another reaction altogether, may exist. Any barrier between the gas and the path's start wasn't searched for in DFT.", "clusters": "A value “on a cluster” is the slab's in HSE06-D3(BJ), plus the named method's less HSE06-D3(BJ)'s on H12Cl3InSi9, which is cut from each structure around the reacting atoms, with H on its 12 cut bonds. A gas is its own cluster. Those runs are our DFT code's, all-electron and scalar-relativistic, with the functionals in x2c-TZVPPall with added diffuse functions, and with no counterpoise correction. Whatever the cluster leaves out, such as most of a molecule's binding by dispersion, stays the hybrid's. As a test of the cut, the change from r²SCAN+rVV10 to HSE06-D3(BJ) in the reaction energy differs by 0.06 eV between cluster and slab, or 2% of that value.", "zero_point_terms": "They are harmonic, from the vibrations of 10 atoms at and around the reacting bonds, with all the others held. Each is for r²SCAN+rVV10's own states, and needn't suit a method whose value is between others.", "warnings": "The optimiser's points go through the program's interface for dynamics, which can warn of a trajectory's energy whenever the search jumps to an unrelated structure. A real change of electronic state at a given structure shows against its single point, and is then listed as a doubt."}, "known_errors": ["This sort of step missed our check against measurements. Against 3 measured activation energies of hydrides' and HCl's sticking on Si(001) and Ge(001), with zero-point terms added and the lowest of our mechanisms for each, r²SCAN+rVV10 was off by 0.33 eV on average (98% of their mean size), and too low in each. On the same structures the error was 0.26 eV (77%) in HSE06-D3(BJ), 0.21 eV (62%) in rev-vdW-DF2, 0.19 eV (57%) in RPBE. An apparent activation energy of sticking is only a rough measure of the saddle's energy from the gas.", "In 94 random steps of this kind, a second search with two to four times the tries found a path more than 0.1 eV lower, or one with no barrier, in 6, where barriers averaged 1.0 eV. Six slower ones hadn't ended, and neither search can find a mechanism that wasn't among its routes.", "On our structures, mostly of non-metals, VASP's single points repeated 133 of r²SCAN+rVV10's barriers to 0.008 eV on average (1% of their mean size), and 159 reaction energies to 0.012 eV (1%). A finer k-mesh moved such values by under 0.01 eV on average (under 1%), and by 0.17 eV at most.", "Energies are electronic ones, extrapolated to no smearing, with no zero-point, thermal or entropy terms and no spin–orbit coupling. They hold for this slab and coverage, and the slab's size wasn't varied for this case."], "doubts": ["Some of these results are doubtful; see the notes after them."], "reacting_bonds": {"site_and_mechanism": "InCl₂ goes to a surface Si atom and Cl to the other", "bonds_to_form": ["In159–Si11", "Cl160–Si12"], "bonds_to_break": ["In159–Cl160"]}, "outcome": "No saddle was found, and the barrier is unknown. It's probably small, as the path reached the product from a minimum with no clear hump.", "values": [{"quantity": "barrier", "definition": "No saddle was found, in r²SCAN+rVV10. The other methods didn't test that.", "eV": null}, {"quantity": "reaction energy", "definition": "The energy of the path's end less that of the reactants apart. It's negative where the step releases energy. The product is the minimum in which this path ends, and may not be the lowest.", "eV": {"r²SCAN+rVV10": -2.92, "HSE06-D3(BJ)": -3.07, "rev-vdW-DF2": -2.67, "RPBE": -1.73, "ωB97M-V on a cluster": -3.0}, "agreement": "The slab's 3 methods with dispersion agree on the sign, and span 0.40 eV, or 14% of r²SCAN+rVV10's value. RPBE, without dispersion, has the same sign as r²SCAN+rVV10.", "zero_point_term_to_add_eV": {"r²SCAN+rVV10": 0.05}}], "notes": ["HSE06-D3(BJ)'s values, and those on a cluster that build on them, are less sure, since the program warned of the surface before the step (dispersion reference change)."], "states": {"about": "All of these are r²SCAN+rVV10's, unless a key names another method. An atom's number is its place in the cell, and a bonded neighbour is any atom within about 1.3 times the sum of the covalent radii, which at a saddle can be a mere contact. Energies count from the surface before the step, with any arriving gas far away. Bader's charges are left out where their basins were doubtful, and on a slab with covalent bonds between like atoms, where their signs can mislead. Löwdin's are on another scale, and are too positive by the electrons that their orbitals miss, as their mean shows. A slab's gap and edges are those of the whole thin slab at its k-points, surface states and underside included, so they aren't the material's own. Those points omit Γ, so they can overstate even the slab's gap, and serve only to compare states. Where a molecule has no bound empty level, its LUMO is a state of its box. The dipole is the whole cell's, and is positive where its positive end is on top.", "in_order": [{"state": "the surface before the step", "is": "a minimum", "bonded_neighbours_Å": {"Si11": "Si12 2.30, Si27 2.38, Si23 2.38", "Si12": "Si11 2.30, Si28 2.33, Si24 2.33"}, "loewdin_charges_e": {"Si11": -0.08, "Si12": 0.24, "mean of all atoms": 0.04}, "gap_eV": {"r²SCAN+rVV10": 1.18, "HSE06-D3(BJ)": 1.57}, "band_edges_from_the_vacuum_eV": {"r²SCAN+rVV10": {"highest_filled": -6.08, "lowest_empty": -4.9}, "HSE06-D3(BJ)": {"highest_filled": -6.34, "lowest_empty": -4.77}}, "dipole_e_Å": -1.12}, {"state": "the arriving gas", "is": "a molecule of InCl₃", "lengths_Å": {"In159–Cl160": 2.3}, "bonded_neighbours_Å": {"In159": "Cl162 2.30, Cl161 2.30, Cl160 2.30", "Cl160": "In159 2.30"}, "loewdin_charges_e": {"In159": 1.04, "Cl160": -0.29, "mean of all atoms": 0.04}, "homo_lumo_gap_eV": {"r²SCAN+rVV10": 4.79, "HSE06-D3(BJ)": 5.73}}, {"state": "the path's start", "is": "a minimum", "energy_eV": -2.76, "lengths_Å": {"In159–Si11": 2.61, "Cl160–Si12": 2.11, "In159–Cl160": 2.99}, "bonded_neighbours_Å": {"Si11": "Si27 2.37, Si23 2.37, Si12 2.41, In159 2.61", "Si12": "Cl160 2.11, Si24 2.35, Si28 2.35, Si11 2.41", "In159": "Cl162 2.33, Cl161 2.33, Cl160 2.99, Si11 2.61", "Cl160": "Si12 2.11, In159 2.99"}, "loewdin_charges_e": {"Si11": -0.08, "Si12": 0.37, "In159": 0.7, "Cl160": -0.15, "mean of all atoms": 0.04}, "gap_eV": {"r²SCAN+rVV10": 1.84, "HSE06-D3(BJ)": 2.31}, "dipole_e_Å": -1.65}, {"state": "the path's end", "is": "a minimum", "energy_eV": -2.92, "lengths_Å": {"In159–Si11": 2.59, "Cl160–Si12": 2.06, "In159–Cl160": 3.82}, "bonded_neighbours_Å": {"Si11": "Si27 2.37, Si23 2.37, Si12 2.42, In159 2.59", "Si12": "Cl160 2.06, Si28 2.35, Si24 2.35, Si11 2.42", "In159": "Cl162 2.33, Cl161 2.33, Si11 2.59", "Cl160": "Si12 2.06"}, "loewdin_charges_e": {"Si11": -0.09, "Si12": 0.4, "In159": 0.72, "Cl160": -0.18, "mean of all atoms": 0.04}, "gap_eV": {"r²SCAN+rVV10": 1.84, "HSE06-D3(BJ)": 2.31}, "dipole_e_Å": -1.6}]}, "structures": {"about": "Positions in Å of the reacting groups and the atoms that hold them, with the vacuum along +z. The slab is periodic in its plane, so two bonded atoms may be printed a cell apart. The minima and saddles are r²SCAN+rVV10's.", "the path's start": "Si11 8.41 7.69 15.07; Si12 10.81 7.69 14.92; Si23 7.78 5.78 13.80; Si24 11.44 5.74 13.77; Si27 7.78 9.59 13.80; Si28 11.44 9.64 13.77; In159 8.58 7.69 17.68; Cl160 11.47 7.69 16.92; Cl161 8.76 5.85 19.10; Cl162 8.75 9.52 19.10", "the path's end": "Si11 8.41 7.69 15.04; Si12 10.83 7.70 14.96; Si23 7.79 5.79 13.77; Si24 11.43 5.76 13.76; Si27 7.79 9.60 13.79; Si28 11.43 9.62 13.74; In159 7.89 7.63 17.58; Cl160 11.65 7.74 16.85; Cl161 9.15 6.34 19.07; Cl162 6.38 8.84 18.88"}, "notes_on_the_results": {"doubts": ["The path's start is a minimum at -2.76 eV in r²SCAN+rVV10, in which In159–Cl160 parted already. No saddle was located for that, and the path covers only the way on from there."]}, "run_times": ["relaxations with the learned potential PET-MAD and D3(BJ) (158 atoms): 107 s on 8 vCPUs (AMD EPYC).", "search for the step's paths with the learned potential PET-MAD and D3(BJ), 2 runs (162 atoms): 7,150 to 7,492 s each on 16 vCPUs (AMD EPYC).", "search for the lowest product with the learned potential PET-MAD and D3(BJ) (162 atoms): 328 s on 16 vCPUs (AMD EPYC).", "r²SCAN+rVV10 relaxation in our DFT code, with the learned potential PET-MAD choosing the steps, 3 runs (158 to 162 atoms): 58 to 133 s each on 16 vCPUs (AMD EPYC, Intel Xeon).", "r²SCAN+rVV10 single point in our DFT code, with a search for lower electronic states, 5 runs (158 to 162 atoms): 103 to 324 s each on 16 vCPUs (AMD EPYC, Intel Xeon).", "r²SCAN+rVV10 relaxation of a molecule in our DFT code, with the learned potential PET-MAD choosing the steps (4 atoms): 26 s on 8 vCPUs (AMD EPYC).", "r²SCAN+rVV10 single point of a molecule in our DFT code, with a search for lower electronic states (4 atoms): 24 s on 8 vCPUs (AMD EPYC).", "rev-vdW-DF2 single point of a molecule in our DFT code, with a search for lower electronic states (4 atoms): 22 s on 8 vCPUs (AMD EPYC).", "RPBE single point of a molecule in our DFT code, with a search for lower electronic states (4 atoms): 12 s on 8 vCPUs (AMD EPYC).", "HSE06-D3(BJ) single point of a molecule in our DFT code, with a search for lower electronic states (4 atoms): 26 s on 8 vCPUs (AMD EPYC).", "rev-vdW-DF2 single point in our DFT code, with a search for lower electronic states, 2 runs (158 to 162 atoms): 65 to 177 s each on 16 vCPUs (AMD EPYC).", "RPBE single point in our DFT code, with a search for lower electronic states, 2 runs (158 to 162 atoms): 47 to 81 s each on 16 vCPUs (AMD EPYC).", "HSE06-D3(BJ) single point in our DFT code, with a search for lower electronic states (158 atoms): 24 s on one H200.", "HSE06-D3(BJ) single point in our DFT code, with a search for lower electronic states (162 atoms): 28 s on one H100.", "r²SCAN+rVV10 force constants by finite differences in our DFT code, 4 runs (158 to 162 atoms): 464 to 1,644 s each on 16 vCPUs (AMD EPYC, Intel Xeon).", "r²SCAN+rVV10 force constants by finite differences in our DFT code (4 atoms): 139 s on 8 vCPUs (Intel Xeon).", "r²SCAN+rVV10 search for saddles and their ends in our DFT code, with the learned potential PET-MAD choosing the steps (162 atoms): 2,514 s on 16 vCPUs (Intel Xeon).", "rev-vdW-DF2 single points on 2 structures in our DFT code, with a search for lower electronic states (162 atoms): 207 s on 16 vCPUs (Intel Xeon).", "RPBE single points on 2 structures in our DFT code, with a search for lower electronic states (162 atoms): 398 s on 16 vCPUs (Intel Xeon).", "HSE06-D3(BJ) single points on 2 structures in our DFT code, with a search for lower electronic states (162 atoms): 63 s on one H100.", "single points of a molecule or a capped cluster in HSE06-D3(BJ), ωB97M-V, r²SCAN+rVV10, in a triple-zeta basis, in our DFT code, 4 runs (4 to 25 atoms): 8 to 55 s each on 8 vCPUs (AMD EPYC)."]}